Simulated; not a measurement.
{"material": "amorphous Nb₀.₇Al₀.₃O₂.₂ on monolayer WSe₂", "family": "amorphous insulators on monolayer channels", "design": {"channel": "WSe2", "host": "Nb", "guest": "Al", "share": 0.3, "nitrogen": 0}, "what": "one cell of amorphous Nb₀.₇Al₀.₃O₂.₂", "formula": "Al9Nb21O66", "method": "Quenched from the melt with the learned potential PET-MAD, which also gave the vibrations, and relaxed with its cell in r²SCAN (our DFT code). The gap with vibrations is from one snapshot, so its difference from the gap at rest is noisy. A gap is at Γ. It passes over one filled level for every 20 anions, and up to as many empty ones that are spread over fewer than ten atoms. The number of empty levels that are passed over is 1 in r²SCAN, 1 in HSE06, and in dielectric-dependent PBE0 1 at rest and 3 in the snapshot. So those four gaps may not all end on the same level. With 1 empty level passed over in each, and the same filled ones, the gaps would be 3.60, 4.65, 5.70 and 5.25 eV. Our DFT code is version 0.2.0, and VASP is version 6.6.1, in our patched build r10. PET-MAD gives forces in two ways, as the gradient of its energy and by a quicker direct prediction, which needn't agree with it. This cell was quenched with the gradient, and the glasses in the method's own check against measurements with the direct forces. The optical permittivity is from r²SCAN in VASP.", "check_against_measurements": {"summary": "This method failed its check, against 20 barriers for holes by photoemission on MoS₂ and WS₂ of one or more layers. A change of insulator was 1.31 eV off (root mean square), where 0.5 was allowed and predicting no change gives 1.28. The values were 1.0 eV off, and the worst, one each of TiO₂ and ZnO, 2.5 eV. Three changes of channel on silica were 0.95 eV off, against 0.57. Six conduction edges by internal photoemission were from 0.4 eV too low to 1.4 eV too high. These figures are from before hydrogen was tethered to the anions in the melt. The channel's gap, which the barrier for electrons subtracts, is unchecked, as are the density, the permittivity and the bonds.", "properties": {}}, "caveats": ["By our own rule, a cell is partly crystallised if its cations' strongest Bragg peak is over half a perfect crystal's. Glassy ones have 0.15 to 0.4 of it, and some lie between.", "The hybrid's gaps of these glasses can miss those of real films by about 2 eV either way. Silica's is 9.9 eV against a measured 8.9 (Afanas'ev and Stesmans, 2000)."], "quench_ps": 13.8, "partly_crystallised": false, "density_g_cm3": 3.536, "optical_permittivity_zz": 3.562, "gap_ev": {"r2scan": 3.596, "hse06": 4.646, "dielectric_dependent_pbe0": 5.697, "dielectric_dependent_pbe0_with_vibrations": 5.444}, "cations": {"Al": {"anions_around": 4.222, "median_bond_angstrom": 1.77}, "Nb": {"anions_around": 5.143, "median_bond_angstrom": 1.924}}, "largest_force_left_ev_angstrom": 0.046, "structure_from_learned_potential": {"lattice_angstrom": [[11.549, 0.0, 0.0], [0.0, 11.549, 0.0], [0.0, 0.0, 11.549]], "sites_fractional": [["O", 0.5084, 0.8993, 0.9434], ["Nb", 0.537, 0.0337, 0.5186], ["O", 0.5998, 0.2866, 0.8216], ["O", 0.5197, 0.6819, 0.7786], ["Nb", 0.4448, 0.2994, 0.7477], ["Nb", 0.5424, 0.5982, 0.3633], ["O", 0.2085, 0.2327, 0.1171], ["O", 0.8196, 0.1296, 0.275], ["O", 0.4925, 0.9066, 0.6026], ["O", 0.162, 0.4578, 0.2775], ["Nb", 0.9591, 0.4843, 0.7427], ["O", 0.3699, 0.2625, 0.8931], ["Nb", 0.3013, 0.2066, 0.5234], ["O", 0.4967, 0.6547, 0.5448], ["O", 0.1696, 0.1305, 0.5842], ["Al", 0.4693, 0.9875, 0.0651], ["Nb", 0.8286, 0.1019, 0.6521], ["O", 0.6826, 0.0862, 0.5709], ["Nb", 0.8519, 0.5456, 0.9895], ["O", 0.4407, 0.1422, 0.0752], ["O", 0.4433, 0.8863, 0.1779], ["Al", 0.1317, 0.1996, 0.249], ["O", 0.7616, 0.0976, 0.8012], ["O", 0.8639, 0.6916, 0.0628], ["O", 0.5806, 0.4623, 0.4511], ["O", 0.3393, 0.3703, 0.4921], ["O", 0.2602, 0.9706, 0.2874], ["O", 0.0687, 0.0673, 0.2166], ["O", 0.4954, 0.394, 0.0516], ["O", 0.8144, 0.275, 0.691], ["Al", 0.5662, 0.5194, 0.0749], ["O", 0.7014, 0.51, 0.0042], ["O", 0.779, 0.2069, 0.0028], ["O", 0.5112, 0.6528, 0.0277], ["O", 0.0045, 0.2842, 0.2751], ["O", 0.1735, 0.1475, 0.8747], ["O", 0.7355, 0.3075, 0.4595], ["O", 0.3026, 0.9965, 0.003], ["O", 0.4588, 0.452, 0.7129], ["Nb", 0.7572, 0.2607, 0.8434], ["Al", 0.5405, 0.576, 0.6689], ["Al", 0.9727, 0.8745, 0.5255], ["O", 0.8629, 0.7987, 0.4523], ["O", 0.0623, 0.3533, 0.7346], ["O", 0.948, 0.8337, 0.2305], ["Nb", 0.8392, 0.7354, 0.3125], ["O", 0.2186, 0.2394, 0.3708], ["Nb", 0.7396, 0.4731, 0.4992], ["Nb", 0.286, 0.1653, 0.9952], ["O", 0.5928, 0.5494, 0.2219], ["O", 0.5066, 0.7599, 0.3314], ["O", 0.1486, 0.8683, 0.8229], ["O", 0.3046, 0.7381, 0.6798], ["O", 0.8965, 0.4972, 0.6007], ["O", 0.4104, 0.3173, 0.2548], ["Nb", 0.7392, 0.1118, 0.1317], ["Al", 0.411, 0.7766, 0.5761], ["O", 0.6169, 0.9965, 0.1357], ["O", 0.8861, 0.4235, 0.3758], ["O", 0.9197, 0.8472, 0.8818], ["Al", 0.5838, 0.8826, 0.2527], ["O", 0.3824, 0.5532, 0.3362], ["O", 0.8691, 0.3951, 0.8722], ["O", 0.635, 0.2262, 0.1811], ["O", 0.0654, 0.7834, 0.6011], ["O", 0.5815, 0.9759, 0.3782], ["Al", 0.2089, 0.8787, 0.9623], ["O", 0.8891, 0.6032, 0.8432], ["O", 0.8395, 0.9844, 0.0696], ["O", 0.2831, 0.2755, 0.6881], ["O", 0.8906, 0.9609, 0.6147], ["O", 0.712, 0.8003, 0.2421], ["O", 0.3907, 0.0916, 0.4546], ["Nb", 0.3118, 0.4047, 0.3379], ["O", 0.9572, 0.6129, 0.2908], ["Nb", 0.0956, 0.9161, 0.2592], ["O", 0.6804, 0.5207, 0.6419], ["Nb", 0.3329, 0.829, 0.302], ["O", 0.7324, 0.6103, 0.401], ["O", 0.0916, 0.8789, 0.0608], ["O", 0.4702, 0.193, 0.6226], ["O", 0.9837, 0.1269, 0.7362], ["Nb", 0.4612, 0.7489, 0.9141], ["Nb", 0.9996, 0.4628, 0.2565], ["Nb", 0.1518, 0.7424, 0.7244], ["Nb", 0.9242, 0.8528, 0.0302], ["O", 0.3023, 0.7578, 0.9441], ["Al", 0.5006, 0.2743, 0.1373], ["O", 0.3231, 0.8151, 0.4597], ["O", 0.0582, 0.9268, 0.4124], ["O", 0.9226, 0.1713, 0.5046], ["O", 0.9521, 0.4638, 0.1009], ["Nb", 0.8654, 0.2461, 0.3821], ["O", 0.198, 0.7647, 0.2486], ["Nb", 0.1195, 0.2014, 0.7299], ["O", 0.0919, 0.5889, 0.7523]]}, "structure_after_r2scan": {"lattice_angstrom": [[11.639, -0.104, 0.194], [-0.104, 11.279, -0.225], [0.194, -0.225, 11.634]], "sites_fractional": [["O", 0.5111, 0.9007, 0.944], ["Nb", 0.5466, 0.0404, 0.5287], ["O", 0.6114, 0.3124, 0.8324], ["O", 0.5123, 0.6837, 0.7741], ["Nb", 0.4602, 0.291, 0.7486], ["Nb", 0.5446, 0.602, 0.3651], ["O", 0.2099, 0.2432, 0.1124], ["O", 0.8112, 0.1282, 0.2796], ["O", 0.49, 0.9091, 0.6001], ["O", 0.1558, 0.4653, 0.2809], ["Nb", 0.9457, 0.4604, 0.7311], ["O", 0.3815, 0.2494, 0.8907], ["Nb", 0.2745, 0.2073, 0.5118], ["O", 0.4952, 0.6555, 0.5418], ["O", 0.1483, 0.1267, 0.5817], ["Al", 0.4649, 0.9853, 0.0688], ["Nb", 0.8394, 0.1147, 0.6427], ["O", 0.7062, 0.0678, 0.5582], ["Nb", 0.8569, 0.5377, 0.984], ["O", 0.437, 0.141, 0.0828], ["O", 0.4419, 0.8805, 0.1781], ["Al", 0.1265, 0.2049, 0.2374], ["O", 0.7502, 0.1089, 0.7856], ["O", 0.8666, 0.6914, 0.0551], ["O", 0.5813, 0.4605, 0.4451], ["O", 0.3079, 0.379, 0.4965], ["O", 0.2637, 0.9726, 0.2952], ["O", 0.0769, 0.0631, 0.2064], ["O", 0.4903, 0.3906, 0.0605], ["O", 0.8361, 0.2947, 0.7], ["Al", 0.571, 0.5153, 0.0752], ["O", 0.7104, 0.493, 0.0128], ["O", 0.7683, 0.2055, 0.0053], ["O", 0.5259, 0.6481, 0.0212], ["O", 0.9991, 0.2868, 0.2682], ["O", 0.178, 0.1429, 0.8786], ["O", 0.7363, 0.3058, 0.4717], ["O", 0.3015, 0.9903, 0.0049], ["O", 0.4634, 0.4438, 0.7014], ["Nb", 0.7584, 0.2626, 0.853], ["Al", 0.5356, 0.5764, 0.6622], ["Al", 0.9799, 0.8765, 0.5244], ["O", 0.8598, 0.8133, 0.4556], ["O", 0.0762, 0.3503, 0.7251], ["O", 0.9454, 0.8414, 0.2317], ["Nb", 0.8338, 0.7471, 0.3161], ["O", 0.206, 0.2366, 0.3616], ["Nb", 0.7366, 0.4794, 0.4943], ["Nb", 0.2889, 0.1624, 0.9942], ["O", 0.591, 0.5524, 0.221], ["O", 0.5046, 0.7654, 0.3354], ["O", 0.1515, 0.8483, 0.8268], ["O", 0.2981, 0.723, 0.6699], ["O", 0.8932, 0.4867, 0.5886], ["O", 0.4045, 0.3192, 0.2672], ["Nb", 0.7326, 0.113, 0.1365], ["Al", 0.405, 0.7768, 0.5725], ["O", 0.6119, 0.9971, 0.1372], ["O", 0.8683, 0.4267, 0.3593], ["O", 0.9218, 0.8503, 0.883], ["Al", 0.5788, 0.8873, 0.2554], ["O", 0.3809, 0.5594, 0.3424], ["O", 0.8888, 0.3819, 0.8861], ["O", 0.631, 0.2321, 0.1904], ["O", 0.0639, 0.7798, 0.5954], ["O", 0.5699, 0.9907, 0.3774], ["Al", 0.2112, 0.8658, 0.9624], ["O", 0.8743, 0.5861, 0.8309], ["O", 0.839, 0.9886, 0.075], ["O", 0.3035, 0.2472, 0.6782], ["O", 0.9123, 0.9752, 0.6189], ["O", 0.7104, 0.811, 0.2471], ["O", 0.3974, 0.1144, 0.4812], ["Nb", 0.301, 0.4138, 0.342], ["O", 0.9497, 0.6206, 0.2912], ["Nb", 0.0999, 0.9118, 0.2554], ["O", 0.6796, 0.5351, 0.6359], ["Nb", 0.3314, 0.8281, 0.3049], ["O", 0.7258, 0.6217, 0.4002], ["O", 0.0921, 0.8677, 0.0604], ["O", 0.5238, 0.1797, 0.6486], ["O", 0.98, 0.1344, 0.7556], ["Nb", 0.4659, 0.7445, 0.9177], ["Nb", 0.9962, 0.469, 0.2511], ["Nb", 0.1448, 0.7286, 0.7141], ["Nb", 0.9258, 0.8548, 0.0298], ["O", 0.3089, 0.7479, 0.9516], ["Al", 0.4964, 0.2748, 0.1489], ["O", 0.3173, 0.8143, 0.4614], ["O", 0.0619, 0.9274, 0.4086], ["O", 0.9294, 0.1834, 0.5015], ["O", 0.9612, 0.4693, 0.0969], ["Nb", 0.8629, 0.2492, 0.3813], ["O", 0.1982, 0.7622, 0.2439], ["Nb", 0.1211, 0.1947, 0.7364], ["O", 0.0779, 0.5783, 0.741]]}, "run_times": ["r²SCAN and HSE06 on the channel in our DFT code, 2 runs (3 to 12 atoms): 24 to 45 s each on 16 vCPUs (AMD EPYC, Intel Xeon).", "melt and quench of the film with PET-MAD, 16 runs (140 atoms): 1,590 to 2,674 s each on 4 vCPUs (AMD EPYC).", "relaxation of the sheet on the film with PET-MAD and D3, 16 runs (176 atoms): 447 to 1,049 s each on 4 vCPUs (AMD EPYC).", "r²SCAN+rVV10 relaxation of the stack in our DFT code, 16 runs (176 atoms): 77 to 198 s each on 16 vCPUs (AMD EPYC, Intel Xeon).", "melt, quench and vibrations of the glass with PET-MAD, on its energy's gradient, 6 runs (96 atoms): 3,819 to 3,945 s each on 4 vCPUs (AMD EPYC).", "r²SCAN relaxation of the glass in our DFT code, 6 runs (96 atoms): 129 to 460 s each on 16 vCPUs (AMD EPYC, Intel Xeon).", "levels of the glass in our DFT code, once with HSE06 and twice with dielectric-dependent PBE0, 6 runs (96 atoms): 182 to 456 s each on 16 vCPUs (AMD EPYC, Intel Xeon)."]}